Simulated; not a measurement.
{"formula": "FeNi5", "space_group": "Cmmm", "property": "Raman spectrum", "method": {"name": "harmonic modes at Γ, from force constants by displacements in r²SCAN", "program": "The DFT code, with our own scripts for the modes and their symmetries", "known_error": "In our tests on 8 metals, half of 23 measured Raman lines were met within 2.1%, but three were 13 to 15% off."}, "notes": ["The lines' areas aren't calculated.", "Scattering by magnons is left out.", "The k-points can move a metal's low modes far: in our tests a denser mesh raised one by half in one metal, and made a large imaginary one real in another.", "The remaining notes are on the crystal's structure and ground state.", "r²SCAN puts the magnetic metals Cr, Fe and Co too low in energy beside many of their compounds, so one that has been made can seem unstable, most of all where that element is among its competing phases.", "r²SCAN can give a metal moments that are too large, or that the real one lacks, and can choose the wrong order."], "caution": "Some of these results are doubtful; see the notes after them.", "values": {"lines_allowed_by_symmetry": 6, "strongest_line_cm-1": null, "strongest_line_percent_of_area": null, "strongest_line_efficiency_1e-9_per_cm_per_sr": null, "total_efficiency_1e-9_per_cm_per_sr": null, "lines": [{"frequency_cm-1": 190, "symmetry": "B3g", "kinetic_energy_and_motion": "Ni 100%"}, {"frequency_cm-1": 190, "symmetry": "B1g", "kinetic_energy_and_motion": "Ni 100%"}, {"frequency_cm-1": 226, "symmetry": "Ag", "kinetic_energy_and_motion": "Ni 100%"}, {"frequency_cm-1": 249, "symmetry": "B3g", "kinetic_energy_and_motion": "Ni 100%"}, {"frequency_cm-1": 271, "symmetry": "Ag", "kinetic_energy_and_motion": "Ni 100%"}, {"frequency_cm-1": 275, "symmetry": "B1g", "kinetic_energy_and_motion": "Ni 100%"}], "optical_modes_by_where_symmetry_allows_them": {"Raman": "2Ag + 2B1g + 2B3g", "infrared": "3B1u + 3B2u + 3B3u"}}, "structure": {"cell": {"a": 3.505, "b": 10.454, "c": 3.514}, "sites": [["Fe", "2a", 0, 0, 0], ["Ni", "2c", 0.5, 0, 0.5], ["Ni", "4i", 0, 0.335, 0], ["Ni", "4j", 0, 0.1676, 0.5]], "relaxed_in": "r²SCAN", "starting_structure": "a calculated one from the Alexandria database"}, "ground_state": {"method": "r²SCAN", "program": "dft", "energy_above_hull_meV_per_atom": 3, "magnetic_order": "ferromagnetic"}, "notes_on_the_results": {"notes": ["In r²SCAN the crystal has no gap, so any laser would be in resonance.", "A separate calculation of its harmonic spectrum, by frozen waves, found no imaginary mode at its own wavevectors."]}, "run_times": {"this_property": ["r²SCAN finite-difference Γ-point phonons with their ground state (6 atoms, 1,344 k-points, spin-polarised): 6.1 min on 16 vCPUs (Intel Xeon)."]}}